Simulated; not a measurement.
{"formula": "Sr6Br5Cl7", "space_group": "Amm2", "property": "relaxed structure and formation energy", "method": {"name": "r²SCAN+rVV10", "program": "dft"}, "notes": ["A learned potential took the relaxation's first steps, and DFT finished it. No distortion of lower symmetry was looked for, except any that an order of spins or orbitals brings, so the crystal may be unstable against one.", "The hull is built from a list of measured and predicted phases of these elements, in the same method. Most of those were relaxed by a learned potential and then loosely by DFT, which in a few left the potential's cell as it was.", "A label such as Sr1 counts that element's sites, in the structure's order.", "The formation energy is relative to fcc Sr (ferromagnetic in r²SCAN+rVV10, unlike the real metal; the moments lower that metal by about 8 meV per Sr atom), solid Br₂ and Cl₂ molecules.", "Our list of phases has no other structure of this formula, so none was compared.", "The gap of a halide in r²SCAN+rVV10 is typically 25 to 35% too narrow, by our tests."], "values": {"formation_energy_eV_per_atom": -2.647, "energy_above_hull_meV_per_atom": 103, "cohesive_energy_eV_per_atom": 4.22, "band_gap_eV": 5.43, "gap_is_direct": true, "least_direct_gap_eV": 5.43, "density_g_per_cm3": 3.08, "volume_Å3_per_atom": 35.16, "magnetic_order": "none", "dimensions_of_bonding": 3, "is_polar": true, "nearest_neighbours_Å": {"Sr–Cl": 2.86, "Sr–Br": 3.01}, "neighbours": {"Sr1": "5 Cl (4 at 2.89 and 1 at 2.92 Å) and 1 Br at 3.08 Å [SrCl₅Br octahedron, angles 77 to 102°]", "Sr2": "2 Cl at 2.87 Å and 4 Br (2 at 3.02 and 2 at 3.03 Å) [SrCl₂Br₄ octahedron, angles 81 to 99°]", "Sr3": "3 Cl (2 at 2.86 and 1 at 2.90 Å) and 3 Br (1 at 3.02, 1 at 3.03 and 1 at 3.04 Å) [SrCl₃Br₃ octahedron, angles 81 to 99°]", "Sr4": "4 Cl (2 at 2.90 and 2 at 2.91 Å) and 2 Br at 3.01 Å [SrCl₄Br₂ octahedron, angles 77 to 103°]", "Br1": "3 Sr (2 at 3.03 and 1 at 3.08 Å)", "Br2 and Br3": "3 Sr at 3.01 to 3.04 Å", "Cl1, Cl2 and Cl3": "3 Sr at 2.86 to 2.92 Å"}, "lowest_mixture_of_other_formulas": [{"formula": "SrBrCl", "space_group": "Pnma", "share_of_atoms": 0.833, "formation_energy_eV_per_atom": -2.713, "structure_is_from": "our own calculations"}, {"formula": "SrCl2", "space_group": "Pnma", "share_of_atoms": 0.167, "formation_energy_eV_per_atom": -2.932, "structure_is_by_analogy": true}], "energy_above_that_mixture_meV_per_atom": 103}, "structure": {"cell": {"a": 13.592, "b": 9.344, "c": 9.966}, "sites": [["Sr", "2a", 0, 0, 0], ["Sr", "2b", 0.5, 0, 0.485], ["Sr", "4c", 0.1619, 0, 0.4815], ["Sr", "4c", 0.3329, 0, 0.9832], ["Br", "2a", 0, 0, 0.691], ["Br", "4c", 0.3305, 0, 0.6813], ["Br", "4c", 0.332, 0, 0.2858], ["Cl", "2a", 0, 0, 0.2926], ["Cl", "4e", 0.5, 0.1931, 0.9833], ["Cl", "8f", 0.1656, 0.1936, 0.9895]], "relaxed_in": "r²SCAN+rVV10", "before_relaxation": {"source": "a calculated one from the Alexandria database", "space_group": "Amm2", "cell": {"a": 13.744, "b": 9.497, "c": 10.127}, "sites": [["Sr", "2a", 0, 0, 0], ["Sr", "2b", 0.5, 0, 0.484], ["Sr", "4c", 0.1621, 0, 0.481], ["Sr", "4c", 0.3329, 0, 0.9829], ["Br", "2a", 0, 0, 0.6894], ["Br", "4c", 0.3308, 0, 0.6802], ["Br", "4c", 0.3318, 0, 0.2859], ["Cl", "2a", 0, 0, 0.2932], ["Cl", "4e", 0.5, 0.1927, 0.9825], ["Cl", "8f", 0.1653, 0.1932, 0.9892]]}}, "notes_on_the_results": {"notes": ["Through its 1 to 4 Br and 2 to 5 Cl, each Sr shares edges with 2 Sr, and corners with 8 Sr (Sr–Cl/Br–Sr 128 to 133°).", "The SrCl₂ in the mixture lies 9 meV per atom below a measured form, which is in space group Fm-3m (COD 1541509).", "The relaxed crystal is itself among the listed phases, one from Alexandria.", "No moments survive from a start with parallel spins.", "The band gap is direct, at Γ."], "on_the_method": {"known_error": "On compounds with a large volume per atom in our tests, it missed measured formation enthalpies by 0.06 eV per atom and volumes by 1.7% on average. Its competing phases and elements may have used any of our builds. Put on one zero, their energies agreed within 0.13 meV per atom in nine of ten, but about one magnetic run in fifty ended in another state."}}, "run_times": {"relaxation_and_ground_state": ["The learned potential PET-MAD, first guess at the structure, which DFT may not use (18 atoms): 15 s on 4 vCPUs (Intel Xeon).", "r²SCAN+rVV10 single point (18 atoms, 16 k-points, spin-polarised): 28 s on 4 vCPUs (Intel Xeon).", "r²SCAN+rVV10 relaxation, 2 runs (18 atoms): 16 s (16 k-points, 5 steps) and 26 s (64 k-points, 2 steps) on 16 vCPUs (Intel Xeon).", "r²SCAN+rVV10 single point with band energies (18 atoms, 16 k-points, bands at 46 k-points): 28 s on 16 vCPUs (Intel Xeon).", "r²SCAN+rVV10 single point with band energies (18 atoms, 16 k-points, bands at 5 k-points): 16 s on 4 vCPUs (Intel Xeon).", "Together these used 23 vCPU-minutes."]}}